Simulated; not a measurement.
{"formula": "AgFe(SO4)2", "space_group": "C2/m", "property": "electronic permittivity and Born charges", "method": {"name": "HSE06 perturbation theory, with the ions held, on the structure from r²SCAN+U (U = 2.5 eV on Fe), in its magnetic order and averaged over that order's domains", "program": "dft", "known_error": "In our tests of HSE06 on 15 magnetic insulators, beside four in which it gave no value or didn't finish, the electronic permittivity was typically 6% from the measured one, and no crystal's mean error was much over 10%, except in two compounds of Eu, whose values were 20 and 51% too high."}, "notes": ["The indices and the reflectance, at normal incidence, hold well below the gap and above the vibrations, and the polarisability is by Clausius and Mossotti's relation. A single permittivity is a mean over directions, and the single index and the reflectance follow from the mean electronic permittivity. The principal indices are listed lowest first, and the birefringence is their spread.", "Tensors have x along a and y in the plane of a and b, and a Born tensor is that of the atom at its site's listed position, with a row for each direction of the field. An element's sites are numbered in the structure's order.", "The structure's stability wasn't tested in HSE06.", "The remaining notes are on the crystal's structure and ground state.", "In our tests on oxides, the gap in r²SCAN with a U missed measured ones by 0.5 eV on average, and was about as often too wide as too narrow.", "r²SCAN+U can choose the wrong magnetic order, or give one to a crystal that really has none."], "caution": "Some of these results are doubtful; see the notes after them.", "structure": {"cell": {"a": 8.086, "b": 5.21, "c": 7.273, "beta": 90.46}, "sites": [["Ag", "2a", 0, 0, 0], ["Fe", "2c", 0, 0, 0.5], ["S", "4i", 0.3564, 0, 0.7182], ["O", "4i", 0.2369, 0, 0.563], ["O", "4i", 0.2809, 0, 0.8975], ["O", "8j", 0.0358, 0.2681, 0.302]], "relaxed_in": "r²SCAN+U (U = 2.5 eV on Fe)", "starting_structure": "a calculated one from the Materials Project"}, "values": {"electronic_permittivity": 3.13, "refractive_index": 1.77, "principal_refractive_indices": [1.738, 1.785, 1.788], "birefringence": 0.05, "reflectance_below_the_gap": 0.077, "electronic_polarisability_Å3_per_formula_unit": 15.2, "electronic_permittivity_tensor": [[3.19, 0, -0.04], [0, 3.19, 0], [-0.04, 0, 3.03]], "born_charges_e": [{"site": "Ag", "mean": 1.45, "tensor": [[1.44, 0, 0.05], [0, 1.2, 0], [-0.25, 0, 1.69]]}, {"site": "Fe", "mean": 4.06, "tensor": [[4.42, 0, -0.8], [0, 4.38, 0], [0.63, 0, 3.38]]}, {"site": "S", "mean": 4.32, "tensor": [[4.44, 0, 0.64], [0, 4.87, 0], [-0.37, 0, 3.66]]}, {"site": "O1", "mean": -1.81, "tensor": [[-2.89, 0, -1.24], [0, -1.02, 0], [-0.91, 0, -1.52]]}, {"site": "O2", "mean": -1.45, "tensor": [[-1.42, 0, 0.42], [0, -1.05, 0], [0.61, 0, -1.87]]}, {"site": "O3", "mean": -1.91, "tensor": [[-1.53, -1.02, 0.28], [-0.99, -2.79, 0.56], [0.24, 0.46, -1.4]]}]}, "ground_state": {"method": "r²SCAN+U", "program": "dft", "energy_above_hull_meV_per_atom": 1, "magnetic_order": "antiferromagnetic"}, "notes_on_the_results": {"notes": ["Where the gap without exact exchange is narrow or closed, as it is here, HSE06's electronic permittivity can be far off."]}, "run_times": {"this_property": ["HSE06 single point (24 atoms, 32 k-points, spin-polarised): 45 s on 16 vCPUs (AMD EPYC).", "HSE06 DFPT permittivity and Born charges with their ground state (24 atoms, 32 k-points, further k-points of its own for the field's response, spin-polarised): 7.7 min on 32 vCPUs (AMD EPYC).", "Together these used 4.3 vCPU-hours."]}}